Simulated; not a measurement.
{"formula": "BaAuSeF", "space_group": "Cmme", "property": "Seebeck coefficient against doping and temperature", "of": {"carriers": "holes"}, "method": {"name": "Boltzmann equation at a constant relaxation time, on r²SCAN's bands with spin–orbit coupling", "program": "The DFT code and BoltzTraP2 26.3.1", "known_error": "In our only tests with gaps over 1 eV in r²SCAN, on three oxides and TiCoSb, whose gaps reach 2.2 eV, it fell short of all 14 measured coefficients, typically by a third. Our checks add no k-points between the lines that a note describes, so a value can occasionally be off by several times what they show, above all where many bands cross near an edge, as in a supercell."}, "notes": ["Each mass is that of one parabolic band with as many holes and the same conductivity or Seebeck coefficient.", "While one sign of carrier conducts, the coefficient depends on how the relaxation time changes with energy, and not on its length. The second set of values has scattering in proportion to the density of states, which in doped crystals missed measurements by more, nearly always falling short, and sometimes had the wrong sign.", "Doping only moves the Fermi level in the static crystal's bands, which is crude at 10²¹ per cm³. Phonon drag and polarons are left out, and whether the crystal can be so doped or so heated isn't calculated.", "The remaining notes are on the crystal's structure and ground state.", "In our tests on compounds of Rh, Ir, Pd, Pt or Au with oxygen or a halogen, the gap in r²SCAN was typically 30 to 50% narrower than HSE06's, which may itself be too wide.", "With spin–orbit coupling a gap in r²SCAN is usually too narrow, so it needn't be nearer the real one than the gap without."], "caution": "Some of these results are doubtful; see the notes after them.", "structure": {"cell": {"a": 6.34, "b": 6.42, "c": 9.298}, "sites": [["Ba", "4g", 0, 0.25, 0.3456], ["Au", "4c", 0, 0, 0], ["Se", "4g", 0, 0.25, 0.7991], ["F", "4b", 0.25, 0, 0.5]], "relaxed_in": "r²SCAN", "starting_structure": "a guess, made by putting other elements into another crystal's structure, and relaxing or resizing it with learned potentials"}, "values": {"net_doping_per_cm3": [1e+18, 1e+19, 1e+20, 1e+21], "seebeck_coefficient_microvolt_per_K": {"300 K": [468, 271, 85, 43], "600 K": [533, 335, 144, 71], "900 K": [587, 389, 200, 96]}, "seebeck_coefficient_with_scattering_by_density_of_states_microvolt_per_K": {"300 K": [452, 256, 71, -42], "600 K": [510, 312, 114, -45], "900 K": [544, 345, 147, -23]}, "seebeck_coefficient_by_axis_microvolt_per_K": {"a": {"300 K": [470, 272, 86, 55], "600 K": [537, 339, 149, 85], "900 K": [596, 399, 211, 109]}, "b": {"300 K": [467, 269, 83, 20], "600 K": [529, 331, 137, 45], "900 K": [575, 377, 186, 72]}, "c": {"300 K": [393, 196, 31, 79], "600 K": [479, 283, 126, 138], "900 K": [594, 401, 247, 171]}}, "conductivity_over_relaxation_time_1e18_per_ohm_m_s": {"300 K": [0.062, 0.61, 5.6, 26], "600 K": [0.054, 0.54, 4.9, 25], "900 K": [0.045, 0.45, 4.1, 23]}, "conductivity_over_relaxation_time_by_axis_1e18_per_ohm_m_s": {"a": {"300 K": [0.098, 0.97, 9.0, 50], "600 K": [0.088, 0.87, 8.1, 48], "900 K": [0.075, 0.75, 7.0, 45]}, "b": {"300 K": [0.087, 0.87, 7.8, 26], "600 K": [0.075, 0.75, 6.7, 26], "900 K": [0.061, 0.6, 5.4, 24]}, "c": {"300 K": [0.00041, 0.0036, 0.014, 0.15], "600 K": [0.00021, 0.0019, 0.013, 0.14], "900 K": [0.00015, 0.0015, 0.013, 0.14]}}, "undoped_seebeck_coefficient_microvolt_per_K": {"900 K": 105}, "undoped_seebeck_coefficient_with_scattering_by_density_of_states_microvolt_per_K": {"900 K": 298}, "undoped_seebeck_coefficient_by_axis_microvolt_per_K": {"a": {"900 K": 641}, "b": {"900 K": -113}, "c": {"900 K": -1257}}, "undoped_conductivity_over_relaxation_time_1e18_per_ohm_m_s": {"900 K": 8.2e-05}, "undoped_conductivity_over_relaxation_time_by_axis_1e18_per_ohm_m_s": {"a": {"900 K": 9.8e-05}, "b": {"900 K": 0.00013}, "c": {"900 K": 1.8e-05}}, "undoped_carriers_of_each_sign_per_cm3": {"900 K": 1000000000000000.0}, "fermi_level_below_the_valence_band_top_eV": {"300 K": [-0.08, -0.02, 0.08, 0.36], "600 K": [-0.21, -0.09, 0.06, 0.34], "900 K": [-0.37, -0.19, 0.01, 0.3]}, "conductivity_mass_in_electron_masses": {"300 K": [0.46, 0.46, 0.5, 1.1], "600 K": [0.52, 0.52, 0.57, 1.1], "900 K": [0.62, 0.63, 0.68, 1.2]}, "seebeck_mass_in_electron_masses": {"300 K": [0.82, 0.8, 0.64, 1.4], "600 K": [0.68, 0.67, 0.62, 1.2], "900 K": [0.69, 0.69, 0.69, 1.1]}, "highest_power_factor_over_relaxation_time_1e10_W_per_m_K2_s": {"300 K": 5.7, "600 K": 12, "900 K": 21}, "doping_at_that_power_factor_per_cm3": {"300 K": 3e+19, "600 K": 1e+21, "900 K": 1e+21}, "seebeck_coefficient_at_that_power_factor_microvolt_per_K": {"300 K": 170, "600 K": 71, "900 K": 96}, "with_a_coefficient_of_at_least_100_microvolt_per_K": {"highest_power_factor_over_relaxation_time_1e10_W_per_m_K2_s": {"600 K": 11, "900 K": 21}, "doping_at_that_power_factor_per_cm3": {"600 K": 7e+19, "900 K": 8e+20}, "seebeck_coefficient_at_that_power_factor_microvolt_per_K": {"600 K": 174, "900 K": 100}}, "gap_of_these_bands_eV": 1.82}, "ground_state": {"method": "r²SCAN", "program": "dft", "energy_above_hull_meV_per_atom": 0, "magnetic_order": "none"}, "notes_on_the_results": {"notes": ["The bands have a gap of 1.82 eV, against a gap of 1.99 eV without spin–orbit coupling.", "Within 0.3 eV of their top, the valence bands have maxima at the zone-boundary point k = (0, 0, 0.5) (one valley). Here k is in the reciprocal axes of the conventional cell. Valleys with a barrier of under 15 meV between them count as one. Where two bands cross, the interpolation can make the crossing look like a valley.", "The sums count the calculated bands' states within 1.2 eV of the band edges, with BoltzTraP2's limit on the Fermi function's argument (fd._FD_XMAX) set to 60. For the second set, our script finds the mean squared velocity at each energy in bins of 0.005 meV, on up to eight randomly shifted k-meshes.", "BoltzTraP2 interpolated the bands from 387 k-points that symmetry leaves distinct, and misses further points near the edges by about 1 meV. The crystal's lattice planes lie up to 9.3 Å apart, so each k-point near a band edge was put on a line of 12 across the zone, at right angles to those planes. As a check, the sums were repeated with lines of half as many, and with a Fourier series that is smoother from one line to the next, each time with other random shifts. That changes the given tables of Seebeck coefficients and conductivities by 1% or less, with a coefficient's size taken as at least 86 μV/K and at most 500.", "The undoped values hang on the gap, and the coefficient above all on the assumption that electrons and holes have the same relaxation time. At 900 K they hold only for a perfect crystal, since a real one's defects can outnumber so few carriers. At 300 and 600 K so few carriers cross the gap that they aren't given.", "The values without an axis are for grains of all orientations side by side. It can conduct under 5% as well along c as it does at best, so the coefficient there is of little use.", "The highest power factor is sought among the dopings of 10¹⁷ to 10²¹ per cm³ that give the coefficient the carriers' own sign, and leave the Fermi level within 0.5 eV of the gap. At 600 and 900 K it is still rising at one of those limits. At 600 and 900 K its coefficient is under 100 μV/K in size, so the carriers' own conduction of heat would leave a poor thermoelectric."]}, "run_times": {"this_property": ["r²SCAN+SOC single point with band energies, 3 runs (8 atoms, 48 k-points): from 12 s (bands at 42 k-points) to 17 s (bands at 65 k-points) on 16 vCPUs (AMD EPYC), summing to 45 s.", "r²SCAN+SOC single point with band energies (8 atoms, 48 k-points, bands at 218 k-points): 4.5 min on 4 vCPUs (Intel Xeon).", "BoltzTraP2, band interpolation and Boltzmann transport, 3 runs (8 atoms, 5 bands): from 11 s (240 irreducible k-points) to 12 s (387 irreducible k-points) on 4 vCPUs (AMD EPYC), summing to 34 s.", "BoltzTraP2, band interpolation and search for valleys (8 atoms, 5 bands, 175 irreducible k-points): 3 s on 4 vCPUs (AMD EPYC).", "Together these used 33 vCPU-minutes."]}}